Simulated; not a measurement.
{"title": "Dissociative adsorption, on bare Al(111): AlMe₃ monomer dissociates at its bond to Me", "sort": "dissociative adsorption", "process": "Steps of this sort occur in chemical vapour and atomic layer deposition. These molecules and this surface are one of many combinations that were calculated for comparison, and need not be a working process.", "equation": "AlMe₃ → AlMe₂* + Me*", "notation": "A star marks what is bound to the surface. Me is methyl. AlMe₃ arrives as a monomer. Such compounds can form dimers or chains, and the energies leave out what it takes to part those.", "surface": "bare Al(111)", "molecules": ["AlMe₃, trimethylaluminium (TMA)"], "series": [{"series": "on several surfaces: AlMe₃ monomer dissociates at its bond to Me", "what_changes": "the surface", "here": "bare Al(111)"}, {"series": "on bare Al(111): MMe₃ dissociates at its bond to Me", "what_changes": "the central atom M", "here": "Al (monomer)"}, {"series": "on bare Al(111): AlL₃ dissociates at its bond to L", "what_changes": "the ligand L", "here": "Me (monomer)"}, {"series": "on bare Al(111): a precursor of Al dissociates at its bond to Me", "what_changes": "the rest of the precursor", "here": "AlMe₃ monomer"}, {"series": "on bare Al(111): AlMe₃ monomer loses one Me after another, the first as it arrives from the gas", "what_changes": "the number of ligands already lost", "here": 0}], "method": {"slab": "The slab was cut from the bulk crystal, with 4 atomic layers. The lowest 2 are held at the bulk's places. The cell has r²SCAN+rVV10's own lattice constants. For this record DFT relaxed all but the 32 held atoms of the slab's 64 (Al₆₄), in a periodic cell of 11.28 by 11.28 Å at 120° (1.10 nm²) that is 25 Å high.", "dft": "Plane-wave PAW DFT in our DFT code, with a cutoff of 510 eV (around which the plane waves fade out), a 3×3 mesh of k-points centred on Γ, Gaussian smearing of 0.2 eV and a dipole correction. Each gas is one molecule in a box, at the same cutoff. Structures were converged on r²SCAN+rVV10's own forces, to 0.03 eV/Å unless a doubt says otherwise, by our optimiser, in which a learned potential only chooses the next point. Each energy is then a single point with a search for lower electronic states, magnetic ones included. The values in rev-vdW-DF2 and RPBE are such single points on r²SCAN+rVV10's structures, and not those methods' own minima or saddles. RPBE has no dispersion term, so can put a state that dispersion binds, as it does a large adsorbed molecule, far too high.", "search": "Paths were searched with the potential PET-MAD (PET-MAD-S 1.6, learned from r²SCAN without spin), with D3(BJ) added. From 4 choices of reacting atoms it relaxed 205 poses with the bonds half made, tried to climb from 17 of them to saddles, and drove the bonds from 20 other starts, and found 33 paths, repeats included. The choices were of these sorts: over one Al atom; with the molecule's Al brought to an Al atom bonded to nine Al, and its C to an Al atom bonded to nine Al. A second learned potential made 137 further searches for saddles and relaxed 200 poses of the adsorbed gas. The path that is given began as the second potential's proposal. 7 of the lowest paths were then tried in DFT. The record gives one that runs downhill from the gas if there is one, and otherwise the lowest, preferring those without side reactions. Each saddle has a negative curvature in DFT, and was followed down on both sides. A lower path, or another reaction altogether, may exist. Any barrier between the gas and the path's start wasn't searched for in DFT.", "zero_point_terms": "They are harmonic, from the vibrations of 15 atoms at and around the reacting bonds, with all the others held. Each is for r²SCAN+rVV10's own states, and needn't suit a method whose value is between others.", "warnings": "The optimiser's points go through the program's interface for dynamics, which can warn of a trajectory's energy whenever the search jumps to an unrelated structure. A real change of electronic state at a given structure shows against its single point, and is then listed as a doubt."}, "known_errors": ["This sort of step missed our check against measurements. Against 10 barriers from the gas to the dissociation of H₂, CH₄ and NH₃ on elemental metals, derived from experiments, r²SCAN+rVV10 was off by 0.34 eV on average (55% of their mean size), and too low in 9. Of 24 differences over 0.3 eV between those cases, r²SCAN+rVV10 had the right sign in 24, and was off by 0.26 eV (35%) on average. Most of the references are for a rigid face, where ours relaxes. That of H₂ on Ru is on the way in from the gas, where ours is a later saddle. No precursor was checked.", "In 97 random steps of this kind, searched with one potential, a second search with twice the tries found a path more than 0.1 eV lower, or one with no barrier, in 16, where barriers averaged 0.9 eV. Three slower ones hadn't ended, and neither search can find a mechanism that wasn't among its routes.", "On our structures, mostly of non-metals, VASP's single points repeated 133 of r²SCAN+rVV10's barriers to 0.008 eV on average (1% of their mean size), and 159 reaction energies to 0.012 eV (1%). A finer k-mesh moved such values by under 0.01 eV on average (under 1%), and by 0.17 eV at most.", "Energies are electronic ones, extrapolated to no smearing, with no zero-point, thermal or entropy terms and no spin–orbit coupling. They hold for this slab and coverage, and the slab's size wasn't varied for this case."], "reacting_bonds": {"site_and_mechanism": "with the molecule's Al brought to an Al atom bonded to nine Al, and its C to an Al atom bonded to nine Al", "bonds_to_break": ["Al65–C66"], "pairs_that_the_search_drew_together": ["Al65–Al51", "C66–Al52"]}, "outcome": "One saddle was found on the path.", "values": [{"quantity": "barrier", "definition": "The energy of the saddle less that of the adsorbed complex. The path itself starts 0.04 eV above the latter, and no barrier between those two was calculated.", "eV": {"r²SCAN+rVV10": 0.24, "rev-vdW-DF2": 0.18, "RPBE": 0.19}, "agreement": "The slab's 2 methods with dispersion span 0.06 eV, or 25% of r²SCAN+rVV10's value.", "zero_point_term_to_add_eV": {"r²SCAN+rVV10": 0.0}}, {"quantity": "saddle's energy from the gas", "definition": "The energy of the saddle less that of the reactants apart. It's negative where the saddle lies below the gas's level.", "eV": {"r²SCAN+rVV10": -0.44, "rev-vdW-DF2": -0.47, "RPBE": 0.35}, "agreement": "The slab's 2 methods with dispersion agree on the sign, and span 0.03 eV, or 7% of r²SCAN+rVV10's value. RPBE, without dispersion, has the opposite sign to r²SCAN+rVV10.", "zero_point_term_to_add_eV": {"r²SCAN+rVV10": 0.03}}, {"quantity": "reverse barrier", "definition": "The energy of the saddle less that of the path's end.", "eV": {"r²SCAN+rVV10": 0.04, "rev-vdW-DF2": 0.06, "RPBE": 0.08}, "agreement": "The slab's 2 methods with dispersion span 0.02 eV.", "zero_point_term_to_add_eV": {"r²SCAN+rVV10": 0.0}}, {"quantity": "largest rise", "definition": "Each method's own largest rise from one state to a later one, between the reactants and the products, among the states that it calculated. In r²SCAN+rVV10 it's from the adsorbed complex to the saddle.", "eV": {"r²SCAN+rVV10": 0.24, "rev-vdW-DF2": 0.18, "RPBE": 0.35}, "agreement": "The slab's 2 methods with dispersion span 0.06 eV, or 25% of r²SCAN+rVV10's value.", "zero_point_term_to_add_eV": {"r²SCAN+rVV10": 0.0}}, {"quantity": "adsorption energy", "definition": "The energy of the adsorbed complex less that of the reactants apart. It's negative where the gas binds, before it reacts. Only places near the reacting sites were searched.", "eV": {"r²SCAN+rVV10": -0.68, "rev-vdW-DF2": -0.65, "RPBE": 0.17}, "agreement": "The slab's 2 methods with dispersion agree on the sign, and span 0.03 eV, or 4% of r²SCAN+rVV10's value. RPBE, without dispersion, has the opposite sign to r²SCAN+rVV10.", "zero_point_term_to_add_eV": {"r²SCAN+rVV10": 0.03}}, {"quantity": "reaction energy", "definition": "The energy of the path's end less that of the reactants apart. It's negative where the step releases energy. The product is the minimum in which this path ends, and may not be the lowest.", "eV": {"r²SCAN+rVV10": -0.49, "rev-vdW-DF2": -0.53, "RPBE": 0.28}, "agreement": "The slab's 2 methods with dispersion agree on the sign, and span 0.04 eV, or 8% of r²SCAN+rVV10's value. RPBE, without dispersion, has the opposite sign to r²SCAN+rVV10.", "zero_point_term_to_add_eV": {"r²SCAN+rVV10": 0.02}}], "rate_constants": {"about": "log₁₀ of rates in s⁻¹ over one saddle at one site, by harmonic transition-state theory. Each takes its method's energies, and r²SCAN+rVV10's quantum vibrations of the atoms that the zero-point terms cover, with those under 50 cm⁻¹ raised to that. The spread is that of the methods with dispersion. It isn't the whole error, since tunnelling, other paths, anharmonic motion and the other atoms' entropy are left out. None is given where a barrier is too low for the theory, or from a molecule that the method binds by under 3kT. They haven't been checked against measurements, and aren't rates of growth or etching.", "tables": [{"of": "From the gas over the saddle. It's for a free site and an ideal gas at 1 Torr, and holds while adsorbed molecules mostly desorb again. None is given where they would mostly fill the site.", "rates": [{"celsius": 200, "log10_per_second": {"r²SCAN+rVV10": 4.1, "rev-vdW-DF2": 4.4, "RPBE": -4.3}, "spread_in_decades": 0.3}, {"celsius": 300, "log10_per_second": {"r²SCAN+rVV10": 3.5, "rev-vdW-DF2": 3.7, "RPBE": -3.5}, "spread_in_decades": 0.2}, {"celsius": 400, "log10_per_second": {"r²SCAN+rVV10": 3.0, "rev-vdW-DF2": 3.2, "RPBE": -3.0}, "spread_in_decades": 0.2}]}, {"of": "From the adsorbed complex over the saddle. The molecule can desorb instead, so this doesn't rank gases by how readily they react.", "rates": [{"celsius": 100, "log10_per_second": {"r²SCAN+rVV10": 9.2, "rev-vdW-DF2": 10.0, "RPBE": null}, "spread_in_decades": 0.8}, {"celsius": 200, "log10_per_second": {"r²SCAN+rVV10": 10.0, "rev-vdW-DF2": 10.6, "RPBE": null}, "spread_in_decades": 0.6}, {"celsius": 300, "log10_per_second": {"r²SCAN+rVV10": 10.4, "rev-vdW-DF2": 10.9, "RPBE": null}, "spread_in_decades": 0.5}, {"celsius": 400, "log10_per_second": {"r²SCAN+rVV10": 10.7, "rev-vdW-DF2": 11.2, "RPBE": null}, "spread_in_decades": 0.5}]}, {"of": "Backwards from the path's end over the saddle.", "rates": [{"celsius": 100, "log10_per_second": {"r²SCAN+rVV10": 11.3, "rev-vdW-DF2": 11.0, "RPBE": 10.8}, "spread_in_decades": 0.3}, {"celsius": 200, "log10_per_second": {"r²SCAN+rVV10": 11.4, "rev-vdW-DF2": 11.2, "RPBE": 11.0}, "spread_in_decades": 0.2}, {"celsius": 300, "log10_per_second": {"r²SCAN+rVV10": 11.5, "rev-vdW-DF2": 11.3, "RPBE": 11.2}, "spread_in_decades": 0.2}, {"celsius": 400, "log10_per_second": {"r²SCAN+rVV10": 11.5, "rev-vdW-DF2": 11.4, "RPBE": 11.3}, "spread_in_decades": 0.1}]}]}, "notes": ["A separate search over sites and conformers found no product of this equation alone that lies more than 0.05 eV below this path's."], "states": {"about": "All of these are r²SCAN+rVV10's, unless a key names another method. An atom's number is its place in the cell, and a bonded neighbour is any atom within about 1.3 times the sum of the covalent radii, which at a saddle can be a mere contact. Energies count from the surface before the step, with any arriving gas far away. An imaginary wavenumber is from DFT's curvature along a direction that the optimiser's model gave, so its size is a lower limit. Bader's charges are left out where their basins were doubtful, and on a slab with covalent bonds between like atoms, where their signs can mislead. Löwdin's are on another scale, and are too positive by the electrons that their orbitals miss, as their mean shows. Where a molecule has no bound empty level, its LUMO is a state of its box. The dipole is the whole cell's, and is positive where its positive end is on top.", "in_order": [{"state": "the surface before the step", "is": "a minimum", "bonded_neighbours_Å": {"Al51": "9 Al at 2.82 to 2.83", "Al52": "9 Al at 2.82 to 2.83"}, "loewdin_charges_e": {"Al51": 0.05, "Al52": 0.05, "mean of all atoms": 0.05}, "work_function_eV": 4.14, "dipole_e_Å": 0.0}, {"state": "the arriving gas", "is": "a molecule of AlC₃H₉", "lengths_Å": {"Al65–C66": 1.95}, "bonded_neighbours_Å": {"Al65": "C66 1.95, C70 1.95, C74 1.95", "C66": "H69 1.09, H68 1.09, H67 1.10, Al65 1.95"}, "bader_charges_e": {"Al65": 2.35, "C66": -0.75}, "loewdin_charges_e": {"Al65": 1.21, "C66": -0.89, "mean of all atoms": 0.03}, "homo_lumo_gap_eV": {"r²SCAN+rVV10": 5.74}}, {"state": "the adsorbed complex", "is": "a minimum off the path, the lowest that was found with the gas whole, which may lie at another site", "energy_eV": -0.68, "lengths_Å": {"Al65–C66": 1.99, "Al65–Al52": 3.05, "Al65–Al51": 3.05}, "bonded_neighbours_Å": {"Al51": "10 Al at 2.82 to 3.05", "Al52": "10 Al at 2.82 to 3.05", "Al65": "C74 1.99, C66 1.99, C70 1.99, Al52 3.05, Al51 3.05, Al56 3.05", "C66": "H68 1.09, H69 1.09, H67 1.10, Al65 1.99"}, "loewdin_charges_e": {"Al51": 0.08, "Al52": 0.08, "Al65": 0.9, "C66": -0.82, "mean of all atoms": 0.05}, "work_function_eV": 4.23, "dipole_e_Å": -0.07, "other_bonds_since_the_reactants": "Al52–Al65 and Al56–Al65 formed"}, {"state": "the path's start", "is": "a minimum", "energy_eV": -0.65, "lengths_Å": {"Al65–C66": 2.11, "Al65–Al51": 2.88, "C66–Al52": 2.26}, "other_bonds_since_the_reactants": "Al52–Al65 and Al56–Al65 formed"}, {"state": "the saddle", "is": "a saddle", "energy_eV": -0.44, "lengths_Å": {"Al65–C66": 2.79, "Al65–Al51": 2.77, "C66–Al52": 2.03}, "imaginary_wavenumber_per_cm": 89, "bonded_neighbours_Å": {"Al51": "10 Al at 2.77 to 2.87", "Al52": "C66 2.03, Al51 2.87, Al56 2.87, Al63 2.88, Al53 2.89, Al64 2.92, Al49 2.92, Al65 3.17", "Al65": "C70 1.97, C74 1.97, Al51 2.77, Al56 2.83, Al55 3.16, Al52 3.17", "C66": "H69 1.09, H68 1.10, H67 1.10, Al52 2.03"}, "loewdin_charges_e": {"Al51": 0.01, "Al52": 0.3, "Al65": 0.8, "C66": -0.79, "mean of all atoms": 0.05}, "work_function_eV": 4.09, "dipole_e_Å": 0.02, "other_bonds_since_the_reactants": "Al55–Al65 and Al56–Al65 formed"}, {"state": "the path's end", "is": "a minimum", "energy_eV": -0.49, "lengths_Å": {"Al65–C66": 3.4, "Al65–Al51": 2.88, "C66–Al52": 2.01}, "bonded_neighbours_Å": {"Al51": "10 Al at 2.78 to 2.89", "Al52": "C66 2.01, Al49 2.88, Al64 2.88, Al63 2.88, Al53 2.88, Al56 2.89, Al51 2.89", "Al65": "C74 1.97, C70 1.97, Al55 2.77, Al51 2.88, Al56 2.88", "C66": "H68 1.09, H69 1.09, H67 1.09, Al52 2.01"}, "loewdin_charges_e": {"Al51": 0.03, "Al52": 0.32, "Al65": 0.76, "C66": -0.79, "mean of all atoms": 0.05}, "work_function_eV": 4.18, "dipole_e_Å": -0.04, "other_bonds_since_the_reactants": "Al55–Al65 and Al56–Al65 formed"}]}, "structures": {"about": "Positions in Å of the reacting groups and the atoms that hold them, with the vacuum along +z. The slab is periodic in its plane, so two bonded atoms may be printed a cell apart. The minima and saddles are r²SCAN+rVV10's.", "the path's start": "Al51 2.83 1.62 12.89; Al52 1.40 4.08 13.30; Al55 5.66 1.62 12.90; Al56 4.25 4.07 12.89; Al65 3.03 3.12 15.34; C66 1.28 4.29 15.55; H67 1.21 3.67 16.46; H68 0.23 4.36 15.27; H69 1.62 5.28 15.83; C70 4.41 4.22 16.23; H71 4.47 5.26 15.87; H72 5.40 3.78 16.15; H73 4.15 4.26 17.29; C74 2.72 1.36 16.18; H75 3.56 0.67 16.03; H76 2.64 1.54 17.26; H77 1.81 0.85 15.87", "the saddle": "Al51 2.81 1.61 12.84; Al52 1.45 4.04 13.49; Al55 5.63 1.63 12.97; Al56 4.24 4.08 12.85; Al65 3.70 2.66 15.25; C66 1.35 4.14 15.52; H67 1.41 3.20 16.09; H68 0.33 4.50 15.71; H69 2.03 4.87 15.96; C70 4.71 4.02 16.27; H71 4.67 5.03 15.86; H72 5.76 3.73 16.33; H73 4.31 4.05 17.29; C74 3.07 1.11 16.28; H75 3.86 0.34 16.31; H76 2.87 1.42 17.31; H77 2.17 0.63 15.89", "the path's end": "Al51 2.81 1.64 12.86; Al52 1.40 4.08 13.47; Al55 5.67 1.61 12.97; Al56 4.22 4.07 12.86; Al65 4.27 2.42 15.22; C66 1.34 4.13 15.47; H67 1.36 3.12 15.90; H68 0.42 4.61 15.81; H69 2.18 4.70 15.89; C70 5.04 3.91 16.26; H71 4.96 4.90 15.79; H72 6.11 3.72 16.43; H73 4.55 3.96 17.23; C74 3.40 1.00 16.28; H75 4.09 0.17 16.41; H76 3.15 1.39 17.27; H77 2.49 0.59 15.84"}, "run_times": ["search for the step's paths with the learned potential PET-MAD and D3(BJ) (77 atoms): 1,648 s on 16 vCPUs (AMD EPYC).", "first guesses at the step's saddles with the learned potential PET-MAD and D3(BJ) (77 atoms): 425 s on 16 vCPUs (AMD EPYC).", "searches for saddles and their ends with a learned potential, and not DFT, 3 runs (77 atoms): 8 to 109 s each on one shared H100.", "turning groups about their bonds, with no energies: 2 s on 4 vCPUs (AMD EPYC).", "relaxations with a learned potential, and not DFT, 2 runs (77 atoms): 18 to 49 s each on one shared H100.", "checks of the proposed structures with the learned potential PET-MAD and D3(BJ), 2 runs (77 atoms): 22 to 96 s each on 8 vCPUs (AMD EPYC).", "r²SCAN+rVV10 relaxation in our DFT code, with the learned potential PET-MAD choosing the steps, 8 runs (64 to 77 atoms): 28 to 181 s each on 16 vCPUs (AMD EPYC, Intel Xeon).", "r²SCAN+rVV10 single point in our DFT code, with a search for lower electronic states, 11 runs (64 to 77 atoms): 92 to 441 s each on 16 vCPUs (AMD EPYC, AMD EPYC 9755, Intel Xeon, Intel Xeon Platinum 8259CL).", "r²SCAN+rVV10 relaxation of a molecule in our DFT code, with the learned potential PET-MAD choosing the steps (13 atoms): 20 s on 8 vCPUs (AMD EPYC).", "r²SCAN+rVV10 single point of a molecule in our DFT code, with a search for lower electronic states (13 atoms): 33 s on 8 vCPUs (AMD EPYC).", "r²SCAN+rVV10 search for saddles and their ends in our DFT code, with the learned potential PET-MAD choosing the steps (77 atoms): 1,059 s on 16 vCPUs (AMD EPYC).", "search for the lowest product with the learned potential PET-MAD and D3(BJ) (77 atoms): 353 s on 16 vCPUs (AMD EPYC).", "rev-vdW-DF2 single point of a molecule in our DFT code, with a search for lower electronic states (13 atoms): 16 s on 8 vCPUs (AMD EPYC).", "RPBE single point of a molecule in our DFT code, with a search for lower electronic states (13 atoms): 9 s on 8 vCPUs (AMD EPYC).", "rev-vdW-DF2 single point in our DFT code, with a search for lower electronic states (64 atoms): 70 s on 16 vCPUs (AMD EPYC).", "RPBE single point in our DFT code, with a search for lower electronic states (64 atoms): 71 s on 16 vCPUs (AMD EPYC).", "rev-vdW-DF2 single points on 3 structures in our DFT code, with a search for lower electronic states (77 atoms): 324 s on 16 vCPUs (AMD EPYC).", "RPBE single points on 3 structures in our DFT code, with a search for lower electronic states (77 atoms): 526 s on 16 vCPUs (Intel Xeon).", "r²SCAN+rVV10 force constants by finite differences in our DFT code, 4 runs (64 to 77 atoms): 107 to 2,323 s each on 16 vCPUs (AMD EPYC, Intel Xeon).", "r²SCAN+rVV10 force constants by finite differences in our DFT code (13 atoms): 259 s on 8 vCPUs (AMD EPYC)."]}